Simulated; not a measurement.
{"formula": "FeTi2(PO4)3", "space_group": "R-3c", "property": "band gap and magnetic moments under pressure", "method": {"name": "r²SCAN+U (U = 2.5 eV on Fe and 1.4 eV on Ti), from cells of slightly less and more volume with the shape and atoms relaxed, at 0 K", "program": "dft", "known_error": "In our tests of r²SCAN on nine mostly stiff crystals without moments, the gap's dE/d ln V was on average 1.0 eV from the measured one and its dE/dP 7 meV per GPa, though a soft crystal's error per GPa can be many times that, and those tests say nothing of a magnet's slopes."}, "notes": ["The remaining notes are on the crystal's structure and ground state.", "In our tests on oxides, the gap in r²SCAN with a U missed measured ones by 0.5 eV on average, and was about as often too wide as too narrow.", "r²SCAN+U can choose the wrong magnetic order, or give one to a crystal that really has none."], "caution": "Some of these results are doubtful; see the notes after them.", "values": {"gap_slope_with_pressure_meV_per_GPa": -0.3, "gap_slope_with_log_volume_eV": 0.05, "least_direct_gap_slope_with_log_volume_eV": -0.13, "log_moment_slope_with_log_volume": 0.11, "hydrostatic_bulk_modulus_GPa": 143}, "structure": {"cell": {"a": 8.633, "c": 20.573}, "sites": [["Fe", "6b", 0, 0, 0], ["Ti", "12c", 0, 0, 0.1433], ["P", "18e", 0.2938, 0, 0.25], ["O", "36f", 0.0071, 0.1965, 0.3107], ["O", "36f", 0.0184, 0.1852, 0.9241]], "relaxed_in": "r²SCAN+U (U = 2.5 eV on Fe and 1.4 eV on Ti)", "starting_structure": "a calculated one from the Materials Project"}, "ground_state": {"method": "r²SCAN+U", "program": "dft", "energy_above_hull_meV_per_atom": 12, "band_gap_eV": 0.27, "magnetic_order": "ferromagnetic", "kind_of_order_is_decided_in_this_method": false}, "notes_on_the_results": {"notes": ["With 1% less and more volume (steps of 0.01 in ln V), and the shape and atoms relaxed, in the same magnetic order, the pressure changes by +1.46 and −1.40 GPa, which is a bulk modulus of 143 GPa. Each 1% of volume changes a by 0.27% and c by 0.46%.", "The r²SCAN+U gap changes by 0 meV when squeezed and by 0 meV when stretched, so dE/d ln V is 0.05 eV and dE/dP is −0.3 meV per GPa.", "The least direct gap changes by +1 meV when squeezed and by −1 meV when stretched, so its dE/d ln V is −0.13 eV and its dE/dP is 0.9 meV per GPa.", "The integral of the spin density's size, which is 0.29 μB per atom, changes by −0.10% when squeezed and by +0.11% when stretched, so d ln m/d ln V is 0.11. The net moment doesn't change.", "A slope of under 1 eV in the volume is within the method's error, so even its sign is unsure.", "The remaining notes are on the crystal's structure and ground state.", "The magnetic order is undecided, since the lowest states are too close to rank with confidence."]}, "run_times": {"this_property": ["r²SCAN+U relaxation in a fixed cell, 5 runs (36 atoms, 108 k-points, spin-polarised): from 28 s (1 step) to 57 s (6 steps) on 16 vCPUs (AMD EPYC), summing to 3.5 min.", "r²SCAN+U single point with band energies, 3 runs (36 atoms, 108 k-points, bands at 62 k-points, spin-polarised): 47 to 57 s each on 16 vCPUs (AMD EPYC), summing to 2.5 min.", "Together these used 96 vCPU-minutes."]}}